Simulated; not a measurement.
{"formula": "AlCrSe3", "space_group": "P2_1/m", "property": "magnetic ground state among collinear orders", "method": {"name": "r²SCAN+rVV10", "program": "dft", "known_error": "On insulators without a U in our tests, it told rightly whether a magnet has a net moment or is an antiferromagnet in 124 of 135, missed measured ordered moments by 0.4 μB on average, and gave an order to 9 of 22 that really have none. Its competing phases and elements may have used any of our builds. Put on one zero, their energies agreed within 0.13 meV per atom in nine of ten, but about one magnetic run in fifty ended in another state."}, "notes": ["The moments are spins alone, and a site's is that within a sphere whose radius is about 0.4 of its atom's shortest bond.", "A label such as Se1 counts that element's sites, in the structure's order.", "Without a U, the gap in r²SCAN+rVV10 of a compound with moments on an open d shell can be several times too narrow."], "caution": "Some of these results are doubtful; see the notes after them.", "structure": {"cell": {"a": 6.253, "b": 3.726, "c": 10.147, "beta": 96.9}, "sites": [["Al", "2e", 0.0144, 0.25, 0.2468], ["Cr", "2e", 0.5336, 0.25, 0.6635], ["Se", "2e", 0.2659, 0.25, 0.4488], ["Se", "2e", 0.6383, 0.25, 0.2179], ["Se", "2e", 0.8356, 0.25, 0.8573]], "relaxed_in": "r²SCAN+rVV10", "starting_structure": "a calculated one from the Alexandria database"}, "values": {"magnetic_order": "antiferromagnetic", "kind_of_order_is_decided_in_this_method": true, "net_moment_μB_per_formula_unit": 0.0, "site_moments_μB": {"Cr": [2.92, -2.92], "Se1": [0.07, -0.07], "Se2": [0.06, -0.06], "Se3": [0.04, -0.04]}, "list_of_orders": [{"order": "the ground state's order (spins opposed in none of the Cr–Cr pairs at 3.73 Å, none at 3.79 Å, all at 6.25 Å and none at 7.14 Å)", "energy_meV_per_magnetic_atom": -5.0}, {"order": "spins opposed in none of the Cr–Cr pairs at 3.73 Å, none at 3.79 Å, all at 6.25 Å and all at 7.14 Å", "energy_meV_per_magnetic_atom": -4.0}, {"order": "spins opposed in none of the Cr–Cr pairs at 3.73 Å, none at 3.79 Å, none at 6.25 Å and all at 7.14 Å", "energy_meV_per_magnetic_atom": -0.7}, {"order": "parallel spins", "energy_meV_per_magnetic_atom": 0}, {"order": "spins opposed in all of the Cr–Cr pairs at 3.73 Å, half at 3.79 Å, none at 6.25 Å and half at 7.14 Å", "energy_meV_per_magnetic_atom": 30}]}, "ground_state": {"method": "r²SCAN+rVV10", "program": "dft", "energy_above_hull_meV_per_atom": 60}, "notes_on_the_results": {"notes": ["By their coarse meshes of k-points, the list's energies can be several meV off.", "The crystal lies 60 meV per atom above another structure of this formula, one built by analogy with a form of GaCrSe₃, in space group Pnma.", "Spins are parallel out to 3.78 Å, and opposed in all of the Cr–Cr pairs at 6.25 Å and in none at 6.49 Å. The spins form alternating (100) layers, 6.2 Å apart.", "This is the lowest state found from 16 collinear starts. The list's distances and energies, per Cr, are from rougher runs with fewer k-points, on the structure relaxed from parallel spins. With the two compared states relaxed and with the full k-points, this state lies 4.7 meV per Cr below parallel spins. The list leaves out further states, from +6.3 up."]}}